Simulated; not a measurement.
{"formula": "BrF", "space_group": "P2_12_12_1", "property": "orbital make-up of the electronic states", "method": {"name": "r²SCAN+rVV10, with Löwdin's projections of the states", "program": "our DFT code", "known_error": "In our tests on 61 crystals, our DFT code and VASP agreed within 0.05 eV on a centre and 1 point on a share nine times in ten, but another choice of orbitals often changes a share by 10 to 60% of itself, and typically moves a centre by 0.1 eV, or by 0.3 for an early metal's d and 0.7 for a metal's p."}, "notes": ["Our DFT code projects the states on free atoms' orbitals, made orthogonal by Löwdin's method, and our own script averages over energy, so counts and shares are approximate.", "A shell's centre is the mean energy of the middle 80% of its filled states, over all its element's atoms, and its marks are the means around their 10% and 90% points. Its count includes its share of the bonds, so a formally empty shell has one too.", "What a shell has below the lowest energy that is counted, as in the 2s bands of N, O and F, is left out, so its count can be short.", "Energies are from the valence-band top, and states are counted down to −12 eV. A shell may have gaps between its marks, so its centre is a mean and needn't be a level. Weight in a distant band can pull a mark far out, and the centre too.", "The shares of the highest filled and the lowest empty state are means over any states that are degenerate with them. Those within 0.3 eV can differ, since a flatter band nearby can outweigh that state.", "The rest of the states lies in shells that aren't named, such as most elements' outer s, or in no orbital, as between the atoms.", "These states are calculated without spin–orbit coupling, which would split Br 4p.", "The remaining notes are on the crystal's structure and ground state.", "The gap of a halide in r²SCAN+rVV10 is typically 25 to 35% too narrow, by our tests."], "values": {"filled_shells": {"Br 4p": {"electrons_per_atom": 4.3, "centre_eV": -2.42, "lower_mark_eV": -6.1, "upper_mark_eV": -0.2}, "F 2p": {"electrons_per_atom": 5.4, "centre_eV": -3.33, "lower_mark_eV": -6.2, "upper_mark_eV": -1.5}}, "shares_within_0.3_eV_of_the_valence_band_top_percent": {"Br 4p": 86, "F 2p": 13, "the rest": 1}, "shares_within_0.3_eV_of_the_conduction_band_bottom_percent": {"Br 4p": 83, "F 2p": 11, "the rest": 6}, "shares_of_the_highest_filled_state_percent": {"Br 4p": 89, "F 2p": 10, "the rest": 1}, "shares_of_the_lowest_empty_state_percent": {"Br 4p": 84, "F 2p": 10, "the rest": 6}}, "structure": {"cell": {"a": 6.696, "b": 7.721, "c": 6.78}, "sites": [["Br", "4a", 0.0889, 0.0643, 0.1855], ["Br", "4a", 0.1499, 0.7437, 0.7698], ["F", "4a", 0.0361, 0.377, 0.8617], ["F", "4a", 0.1526, 0.3925, 0.4262]], "relaxed_in": "r²SCAN+rVV10", "starting_structure": "a calculated one from the Alexandria database"}, "ground_state": {"method": "r²SCAN+rVV10", "program": "our DFT code", "energy_above_hull_meV_per_atom": 36, "magnetic_order": "none"}, "run_times": {"this_property": ["Our DFT code, r²SCAN+rVV10 single point with density of states (16 atoms, 4×4×4 k-mesh, 504-point k-mesh for the density of states): 55 s on 16 vCPUs (Intel Xeon)."]}}